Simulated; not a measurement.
{"material": "amorphous Si₄₈Se₅₂", "family": "infrared chalcogenide glasses", "design": {"base": "Se", "second": "Si", "second_percent": 48, "third": null, "third_percent": 0, "fourth": null, "fourth_percent": 0}, "nominal_atomic_percent": {"Se": 52.0, "Si": 48.0}, "method": "One cell of this glass, which learned potentials quenched from the melt and DFT then relaxed. One cell's values scatter about the glass's. The melts were cooled under a load, which was chosen to bring six trial glasses near their measured densities. So fast a quench leaves more disorder than a real glass has, and the composition may really crystallise or unmix. VASP then calculated the cells in r²SCAN+rVV10 at one k-point, without spin. A cell counts as relaxed if no force is over 0.15 eV/Å. A learned potential proposes how the ions follow a strain or a field, and directions in which it slides are pinned. That can leave one cell's modulus a fifth too high. The moduli are Voigt's averages, an upper bound. Neighbours are counted within 0.4 Å of the sum of their covalent radii but not across four-membered rings, and their means are over the atoms. The mean bond length averages each kind of bond's median. The formation energy is from the elements' crystals and molecules, whose runs had their own cutoff and k-meshes, with no correction. The electrons' responses are plain r²SCAN's. The spectrum is of independent electrons on a finer mesh, with the empty bands raised by HSE06's shift. Tauc's line is fitted where α is 100,000 to 400,000 per cm. The index is at 1550 nm, from that spectrum alone. The index leaves out the defects' absorption, below the Tauc gap or under 0.25 eV in r²SCAN. A nearly gapless cell's index can be a fifth from the others'.", "check_against_measurements": {"summary": "Against measurements on chalcogenide films and glasses, this method's mean error, and its root-mean-square error in a change, were: density 3% low and 4% (32 cases, and 1 with no value); Young's modulus 14% low and 20% (32 cases); index 7% high and 11% (18 cases); dielectric constant κ 4% high and 24% (8 cases, and 2 with no value); Tauc gap 22% low and 29% (27 cases). Over amorphous materials of all sorts, they were 1% high and 2% for 50 bond lengths, and 1% high and 13% for 53 coordination numbers. Between like materials the Tauc gap did no better than predicting no change. There were too few cases to judge dielectric constant κ. No formation energy or thermal conductivity was compared.", "properties": {"density": {"bar": "met", "least_change_taken_as_resolved": "10%"}, "Young's modulus": {"bar": "missed, with an error in a change of 20%, against a bar of 13% and 44% for predicting no change", "least_change_taken_as_resolved": "22%"}, "refractive index": {"bar": "missed, with an error in a change of 11%, against a bar of 3.5% and 22% for predicting no change", "least_change_taken_as_resolved": "13%"}, "mean bond length": {"bar": "missed, with an error in a change of 2.7% among films, against a bar of 2% and 22% for predicting no change", "least_change_taken_as_resolved": "4%"}, "mean coordination number": {"bar": "missed, with an error in a change of 13% (15% among films), against a bar of 10% and 69% for predicting no change", "least_change_taken_as_resolved": "17%"}}, "failed": {"Tauc gap, between like materials": "an error in a change of 29%, against a bar of 9% and 24% for predicting no change"}}, "atoms_in_the_cell": {"Se": 52, "Si": 48}, "density_g_per_cm3": 3.405, "youngs_modulus_gpa": 35.173, "mean_coordination": 2.96, "mean_bond_length_angstrom": 2.316, "formation_energy_ev_per_atom": -0.255, "static_dielectric_constant": 8.526, "refractive_index": 2.533, "tauc_gap_ev": 1.938, "bulk_modulus_gpa": 22.592, "shear_modulus_gpa": 14.177, "electronic_dielectric_constant": 6.385, "hse06_gap_between_levels_at_gamma_ev": 1.798, "failures": [], "structure_from_the_learned_potential": {"cubic_cell_side_angstrom": 13.894, "positions_angstrom": {"Se": [[5.386, 12.939, 0.969], [9.996, 3.26, 4.982], [8.72, 4.061, 8.658], [11.718, 12.23, 9.105], [1.829, 9.763, 3.561], [7.282, 0.991, 3.363], [1.358, 2.785, 9.974], [2.674, 5.72, 11.347], [13.171, 9.634, 11.485], [3.491, 0.752, 12.154], [4.616, 13.886, 8.642], [10.253, 8.806, 13.547], [2.766, 12.067, 5.821], [4.294, 11.337, 11.556], [4.733, 3.63, 0.073], [7.711, 5.231, 11.985], [1.335, 12.321, 10.001], [11.469, 4.23, 10.53], [1.248, 2.067, 0.244], [13.769, 6.867, 9.286], [2.796, 2.139, 6.08], [12.383, 10.769, 3.354], [6.273, 8.83, 11.95], [12.951, 8.556, 5.767], [10.686, 6.262, 6.743], [13.203, 6.151, 13.068], [8.198, 12.014, 9.772], [1.89, 12.024, 0.585], [8.665, 12.274, 13.815], [3.348, 6.316, 2.952], [6.326, 2.547, 6.335], [3.776, 6.106, 6.361], [2.304, 8.637, 13.826], [9.524, 9.844, 7.063], [9.079, 7.438, 9.978], [6.464, 7.301, 1.522], [13.881, 4.909, 6.06], [9.667, 1.286, 9.868], [9.187, 13.672, 6.497], [4.811, 9.619, 8.248], [6.186, 12.052, 5.38], [6.865, 6.471, 6.979], [0.358, 13.884, 3.389], [4.94, 3.991, 9.206], [12.333, 12.016, 13.79], [7.661, 1.732, 13.326], [10.327, 5.115, 1.366], [7.106, 4.831, 3.599], [5.26, 8.785, 4.652], [9.614, 8.086, 3.791], [13.442, 7.012, 2.684], [12.662, 0.787, 11.675]], "Si": [[1.531, 7.449, 3.732], [12.548, 4.038, 12.531], [6.43, 10.492, 3.627], [4.121, 5.682, 13.174], [2.825, 0.15, 7.231], [1.558, 6.611, 5.96], [5.891, 6.598, 11.913], [8.763, 10.138, 3.076], [11.612, 3.281, 0.682], [9.762, 13.287, 8.663], [11.83, 2.031, 9.944], [4.787, 10.432, 6.133], [3.754, 12.705, 13.334], [6.661, 4.316, 7.756], [0.515, 2.684, 6.151], [1.383, 7.905, 7.894], [10.345, 9.09, 9.093], [2.874, 10.153, 1.531], [13.877, 9.756, 7.533], [8.862, 6.224, 8.065], [13.723, 1.85, 8.437], [10.551, 12.874, 1.072], [2.623, 6.535, 0.82], [8.251, 4.215, 1.735], [13.018, 12.463, 4.743], [6.975, 3.918, 13.687], [12.669, 8.878, 9.362], [8.444, 1.898, 1.582], [11.161, 1.619, 3.884], [7.762, 2.881, 4.582], [0.755, 13.577, 8.191], [8.634, 10.076, 0.695], [5.221, 10.718, 1.581], [3.416, 13.119, 10.46], [3.702, 7.507, 8.211], [10.177, 11.011, 10.39], [10.664, 1.303, 1.578], [0.478, 11.867, 6.586], [4.519, 6.12, 10.014], [13.769, 3.347, 1.721], [0.454, 5.605, 1.112], [13.484, 2.109, 3.938], [6.522, 9.144, 0.335], [11.264, 10.527, 12.435], [10.64, 8.336, 5.821], [0.264, 2.459, 12.063], [10.864, 13.438, 4.933], [10.37, 11.881, 3.226]]}}, "structure_relaxed_by_dft": {"cubic_cell_side_angstrom": 13.856, "positions_angstrom": {"Se": [[5.293, 12.975, 1.126], [9.998, 3.251, 4.906], [8.725, 3.955, 8.583], [11.68, 12.142, 9.104], [1.828, 9.807, 3.566], [7.306, 0.94, 3.346], [1.317, 2.814, 9.911], [2.636, 5.673, 11.303], [13.131, 9.563, 11.463], [3.504, 0.831, 12.112], [4.635, 0.03, 8.602], [10.224, 8.739, 13.543], [2.774, 12.046, 5.793], [4.418, 11.402, 11.568], [4.709, 3.644, 0.118], [7.643, 5.191, 11.941], [1.388, 12.28, 9.974], [11.357, 4.183, 10.545], [1.276, 2.095, 0.253], [13.716, 6.829, 9.246], [2.767, 2.124, 6.031], [12.355, 10.783, 3.296], [6.279, 8.794, 11.87], [12.902, 8.582, 5.703], [10.702, 6.219, 6.697], [13.143, 6.12, 13.052], [8.14, 11.913, 9.732], [1.862, 12.002, 0.484], [8.62, 12.225, 13.721], [3.332, 6.364, 2.943], [6.287, 2.526, 6.283], [3.762, 6.118, 6.351], [2.239, 8.626, 13.793], [9.438, 9.788, 7.081], [9.131, 7.331, 9.959], [6.427, 7.347, 1.527], [0.083, 4.897, 5.637], [9.609, 1.173, 10.009], [9.355, 0.102, 6.583], [4.79, 9.615, 8.309], [6.234, 12.006, 5.421], [6.881, 6.443, 6.99], [0.42, 13.851, 3.403], [4.918, 3.967, 9.163], [12.283, 11.959, 13.763], [7.611, 1.697, 13.293], [10.313, 5.109, 1.381], [7.045, 4.772, 3.545], [5.296, 8.751, 4.705], [9.523, 8.062, 3.809], [13.395, 7.097, 2.634], [12.665, 0.745, 11.641]], "Si": [[1.517, 7.508, 3.715], [12.507, 4.009, 12.505], [6.4, 10.46, 3.619], [4.067, 5.666, 13.143], [2.819, 0.152, 7.213], [1.564, 6.653, 5.922], [5.835, 6.578, 11.889], [8.706, 10.094, 3.04], [11.589, 3.269, 0.689], [9.735, 13.212, 8.689], [11.753, 1.985, 9.938], [4.83, 10.393, 6.183], [3.778, 12.757, 13.323], [6.655, 4.271, 7.718], [0.502, 2.691, 6.125], [1.384, 7.873, 7.884], [10.311, 9.047, 9.089], [2.84, 10.166, 1.506], [13.841, 9.718, 7.498], [8.887, 6.133, 8.032], [13.633, 1.833, 8.411], [10.492, 12.826, 1.061], [2.578, 6.523, 0.825], [8.247, 4.181, 1.706], [12.997, 12.438, 4.742], [6.944, 3.883, 13.652], [12.633, 8.856, 9.324], [8.448, 1.867, 1.565], [11.128, 1.563, 3.834], [7.751, 2.853, 4.545], [0.761, 13.557, 8.189], [8.582, 10.045, 0.658], [5.172, 10.711, 1.572], [3.461, 13.126, 10.441], [3.693, 7.5, 8.222], [10.124, 10.947, 10.399], [10.665, 1.274, 1.539], [0.504, 11.841, 6.584], [4.492, 6.086, 9.994], [13.731, 3.336, 1.735], [0.429, 5.59, 1.15], [13.431, 2.075, 3.93], [6.47, 9.169, 0.295], [11.223, 10.457, 12.42], [10.596, 8.315, 5.825], [0.263, 2.452, 12.028], [10.821, 13.36, 4.919], [10.299, 11.826, 3.216]]}}, "run_times": ["melt and quench on a learned NEP in LAMMPS, and an anneal on PET-MAD-S 1.6, 6 runs (100 atoms): 941 to 1,839 s each on 4 vCPUs (AMD EPYC, Intel Xeon).", "r²SCAN+rVV10 relaxation in VASP, 6 runs (100 atoms): 379 to 1,039 s each on 16 vCPUs (AMD EPYC, Intel Xeon).", "r²SCAN response to a field in VASP, 4 runs (100 atoms): 830 to 1,494 s each on 16 vCPUs (AMD EPYC, Intel Xeon).", "r²SCAN+rVV10 force constants in VASP, 4 runs (100 atoms): 458 to 737 s each on 16 vCPUs (AMD EPYC).", "r²SCAN+rVV10 elastic constants in VASP, 6 runs (100 atoms): 710 to 1,076 s each on 16 vCPUs (AMD EPYC, Intel Xeon).", "HSE06 levels in VASP, 4 runs (100 atoms): 112 to 185 s each on 16 vCPUs (AMD EPYC, Intel Xeon).", "r²SCAN optical spectrum in VASP, 4 runs (100 atoms): 360 to 733 s each on 16 vCPUs (AMD EPYC, Intel Xeon)."]}